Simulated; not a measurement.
{"formula": "Ho5Bi3", "space_group": "Pnma", "property": "orbital make-up of the electronic states", "method": {"name": "r²SCAN+rVV10, with Löwdin's projections of the states", "program": "our DFT code", "known_error": "In our tests on 61 crystals, our DFT code and VASP agreed within 0.05 eV on a centre and 1 point on a share nine times in ten, but another choice of orbitals often changes a share by 10 to 60% of itself, and typically moves a centre by 0.1 eV, or by 0.3 for an early metal's d and 0.7 for a metal's p."}, "notes": ["Our DFT code projects the states on free atoms' orbitals, made orthogonal by Löwdin's method, and our own script averages over energy, so counts and shares are approximate.", "A shell's centre is the mean energy of the middle 80% of its filled states, over all its element's atoms, and its marks are the means around their 10% and 90% points. Its count includes its share of the bonds, so a formally empty shell has one too.", "Energies are from the Fermi level, and states are counted down to −17 eV. A shell may have gaps between its marks, so its centre is a mean and needn't be a level. Weight in a distant band can pull a mark far out, and the centre too.", "Densities of states are of both spins, and are converged to about 5%, except beside narrow peaks and in dips. Those at the Fermi level are averaged over about 0.1 eV, so beside a steep edge they take in its tail.", "The rest of the states lies in shells that aren't named, such as most elements' outer s, or in no orbital, as between the atoms. Most metals' empty p shells aren't projected on, so their neighbours' counts and shares take in part of that weight.", "The d shell of Ho is wide enough to take in part of the neighbours' states, so its weight in the filled states and at the Fermi level can be too high.", "These states are calculated without spin–orbit coupling, which would split Bi 6p.", "The remaining notes are on the crystal's structure and ground state.", "Ho is calculated as trivalent, with its 4f electrons held in the core, so their moment and levels are left out. Its PAW file is pslibrary's, regenerated with an added f projector that was set by agreement with VASP.", "The ground state's values with spin–orbit coupling are our DFT code's without it, plus the changes that VASP finds in r²SCAN, since our DFT code can't add it with our PAW files that hold 4f electrons in the core."], "caution": "The crystal's structure or ground state is in some doubt; see the notes after the results.", "structure": {"cell": {"a": 11.883, "b": 9.349, "c": 8.166}, "sites": [["Ho", "4c", 0.0046, 0.25, 0.0203], ["Ho", "4c", 0.2267, 0.25, 0.329], ["Ho", "4c", 0.2906, 0.25, 0.8397], ["Ho", "8d", 0.0648, 0.0626, 0.6891], ["Bi", "4c", 0.4718, 0.25, 0.1009], ["Bi", "8d", 0.1749, 0.5074, 0.0629]], "relaxed_in": "r²SCAN+rVV10", "starting_structure": "a calculated one from the Materials Project"}, "values": {"filled_shells": {"Ho 5d": {"electrons_per_atom": 2.2, "centre_eV": -1.9, "lower_mark_eV": null, "upper_mark_eV": -0.2}, "Bi 6s": {"electrons_per_atom": 1.6, "centre_eV": -11.51, "lower_mark_eV": -11.9, "upper_mark_eV": -10.5}, "Bi 6p": {"electrons_per_atom": 3.7, "centre_eV": -3.12, "lower_mark_eV": -4.6, "upper_mark_eV": -1.9}}, "states_at_the_fermi_level_per_eV_per_atom": 0.66, "mean_states_per_eV_per_atom_in_ranges_from_the_fermi_level": {"−1.5 to 0 eV": 0.5, "−0.3 to 0 eV": 0.81, "0 to 0.3 eV": 0.66, "0 to 1.5 eV": 0.7}, "shares_at_the_fermi_level_percent": {"Ho 5d": 87, "Bi 6p": 5, "the rest": 8}, "states_at_the_fermi_level_per_eV_per_atom_of_its_element": {"Ho 5d": 0.92, "Bi 6s": 0.007, "Bi 6p": 0.085}}, "ground_state": {"method": "r²SCAN+rVV10", "program": "our DFT code", "energy_above_hull_meV_per_atom": 0, "magnetic_order_without_4f_moments": "ferromagnetic", "kind_of_order_is_decided_in_this_method": false}, "notes_on_the_results": {"notes": ["Part of Ho 5d lies far down, among the s bands, which pull its lower mark down to −6.6 eV, so that isn't given as a value.", "Within 1.5 eV of the Fermi level the density of states, per eV and atom and averaged over about 0.1 eV, is highest (1.02) at −0.30 eV. Within 1.5 eV of the Fermi level it is lowest (0.015) at −1.40 eV.", "The remaining notes are on the crystal's structure and ground state.", "The magnetic order is undecided, since the lowest states are too close to rank with confidence. DFT often gives a metal weak moments, outside its 4f shells, that the real one lacks, so this one's may not be real. In the real crystal, ordered 4f spins can induce such weak moments, and set their order."]}, "run_times": {"this_property": ["Our DFT code, r²SCAN+rVV10 single point with density of states, 2 runs (32 atoms, 336-point k-mesh for the density of states, spin-polarised): 16 min (60 k-points) and 28 min (210 k-points) on 16 vCPUs (Intel Xeon)."]}}